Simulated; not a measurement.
{"material": "amorphous Ti₀.₈Hf₀.₂O₁.₂₂N₀.₅₂ on Si", "family": "amorphous insulators on silicon, germanium and other cubic channels", "design": {"channel": "Si", "host": "Ti", "guest": "Hf", "share": 0.2, "nitrogen": 0.3}, "what": "one periodic stack of amorphous Ti₀.₈Hf₀.₂O₁.₂₂N₀.₅₂ and Si(001), with two interfaces", "formula": "Hf9Ti36N28O64Si88", "method": "A stack is periodic, with two abrupt interfaces on Si(001), and has no native oxide, interlayer, hydrogen or fixed charge. The insulator has just enough extra anions to take the electrons of the faces' cut bonds. The insulator was melted and quenched between the faces by the learned potential PET-MAD, with every mass set to 25 u, under restraints that keep the channel whole, its back bonds free of anions, the anions apart and the film unpolarised. Then r²SCAN relaxed it for up to about eight steps at one k-point, with the channel's inner planes held, and lined up the two sides by the potentials at their atoms. The insulator's edges are medians over 5 cells of the glass alone, which PET-MAD quenched and r²SCAN relaxed. They are from PBE0 with 1/ε∞ of exact exchange, in one snapshot of PET-MAD's zero-point and 300 K vibrations. The channel's edges are HSE06's at r²SCAN's lattice, with the valence edge raised as spin–orbit coupling raises r²SCAN's. The code is our DFT code, but for the channel's lattice and spin–orbit shift and the glass's ε∞, which are VASP's.", "check_against_measurements": {"summary": "This method failed its check, against internal photoemission from one group on 12 channels and photoemission from seven groups on silicon. Between channels, a change in the insulator's conduction edge over the channel's valence edge was 0.68 eV off (root mean square), where 0.5 was allowed and predicting no change gives 0.70. A change of insulator was 0.69 eV off for electrons, against 0.64, and 0.87 for holes, against 0.92. Without silica, both were about twice as far off as predicting no change. Against internal photoemission, the conduction edges of insulators other than silica lay 0.5 eV too low on silicon, on average, and 0.5 eV too high on germanium. Barriers for holes were 0.7 eV too high on average, and Al₂O₃'s and HfO₂'s on silicon 0.9 to 2.3 eV too high. Nine of the alloy channels weren't compared, SiGe among them. The channel's gap, which the barrier for electrons subtracts, is unchecked, as are the density, the permittivity and the bonds.", "properties": {}}, "caveats": ["The potential feels no long-range field, and it sets where the ions near the interface end up, and so the interface's dipole. Melting eight pairs again in r²SCAN moved their mean barriers by up to 0.7 eV, and the standard errors leave that out.", "A stack has a gap if r²SCAN gives it over 0.3 eV at its one k-point. The others are averaged in, and the mean is unsound if they are the majority.", "By our own rule, a cell is partly crystallised if its cations' strongest Bragg peak is over half a perfect crystal's. Glassy ones have 0.15 to 0.4 of it, and some lie between.", "The hybrid's gaps of these glasses can miss those of real films by about 2 eV either way. Silica's is 9.9 eV against a measured 8.9 (Afanas'ev and Stesmans, 2000)."], "against_photoemission": "This very pair wasn't compared. In the check's TiO₂ on Si, the barrier for holes is 1.13 eV above one group's measured value. Nitrogen moves the valence edge, and this design may miss by another amount.", "this_stack": {"electron_barrier_ev": -0.014, "hole_barrier_ev": 2.28, "r2scan_gap_at_one_k_point_ev": 0.466}, "mean_of_all_stacks": {"electron_barrier_ev": null, "hole_barrier_ev": null, "percent_with_a_gap": 30.0}, "partly_crystallised": false, "strongest_bragg_peak_of_the_cations": 0.317, "mean_atom_of_the_channel_faces": {"bonds_to_insulator_anions": 2.0, "bonds_to_insulator_cations": 0.125, "bonds_along_the_face": 0.0, "share_with_under_four_bonds": 0.0}, "largest_force_left_ev_angstrom": 1.201, "quench_ps": 13.8, "structure_from_learned_potential": {"lattice_angstrom": [[10.88, 0.0, 0.0], [0.0, 10.88, 0.0], [0.0, 0.0, 30.497]], "sites_fractional": [["Si", 0.0321, 0.0179, 0.4429], ["Si", 0.2269, 0.2222, 0.4408], ["Si", 0.0074, 0.5218, 0.4488], ["Si", 0.2307, 0.7176, 0.451], ["Si", 0.5087, 0.0364, 0.4508], ["Si", 0.7293, 0.2212, 0.4454], ["Si", 0.5198, 0.524, 0.4494], ["Si", 0.7302, 0.7288, 0.4523], ["Si", 0.116, 0.3755, 0.4039], ["Si", 0.3774, 0.1275, 0.3978], ["Si", 0.1344, 0.8685, 0.4025], ["Si", 0.3766, 0.6232, 0.4035], ["Si", 0.6231, 0.3736, 0.4039], ["Si", 0.8773, 0.1206, 0.4013], ["Si", 0.6187, 0.8775, 0.4091], ["Si", 0.8692, 0.6283, 0.403], ["Si", 0.9969, 0.2507, 0.357], ["Si", 0.2526, 0.9962, 0.3564], ["Si", 0.9994, 0.7501, 0.3581], ["Si", 0.2491, 0.4974, 0.3588], ["Si", 0.5018, 0.2552, 0.356], ["Si", 0.747, 0.9942, 0.3592], ["Si", 0.4994, 0.7536, 0.3595], ["Si", 0.7492, 0.498, 0.3582], ["Si", 0.125, 0.125, 0.3121], ["Si", 0.375, 0.375, 0.3121], ["Si", 0.125, 0.625, 0.3121], ["Si", 0.375, 0.875, 0.3121], ["Si", 0.625, 0.125, 0.3121], ["Si", 0.875, 0.375, 0.3121], ["Si", 0.625, 0.625, 0.3121], ["Si", 0.875, 0.875, 0.3121], ["Si", 0.0, 0.0, 0.2676], ["Si", 0.25, 0.25, 0.2676], ["Si", 0.0, 0.5, 0.2676], ["Si", 0.25, 0.75, 0.2676], ["Si", 0.5, 0.0, 0.2676], ["Si", 0.75, 0.25, 0.2676], ["Si", 0.5, 0.5, 0.2676], ["Si", 0.75, 0.75, 0.2676], ["Si", 0.125, 0.375, 0.223], ["Si", 0.375, 0.125, 0.223], ["Si", 0.125, 0.875, 0.223], ["Si", 0.375, 0.625, 0.223], ["Si", 0.625, 0.375, 0.223], ["Si", 0.875, 0.125, 0.223], ["Si", 0.625, 0.875, 0.223], ["Si", 0.875, 0.625, 0.223], ["Si", 0.0, 0.25, 0.1784], ["Si", 0.25, 0.0, 0.1784], ["Si", 0.0, 0.75, 0.1784], ["Si", 0.25, 0.5, 0.1784], ["Si", 0.5, 0.25, 0.1784], ["Si", 0.75, 0.0, 0.1784], ["Si", 0.5, 0.75, 0.1784], ["Si", 0.75, 0.5, 0.1784], ["Si", 0.125, 0.125, 0.1338], ["Si", 0.375, 0.375, 0.1338], ["Si", 0.125, 0.625, 0.1338], ["Si", 0.375, 0.875, 0.1338], ["Si", 0.625, 0.125, 0.1338], ["Si", 0.875, 0.375, 0.1338], ["Si", 0.625, 0.625, 0.1338], ["Si", 0.875, 0.875, 0.1338], ["Si", 0.997, 0.0052, 0.0858], ["Si", 0.2468, 0.2492, 0.0896], ["Si", 0.0041, 0.4969, 0.0918], ["Si", 0.2419, 0.7531, 0.0901], ["Si", 0.4996, 0.0018, 0.0894], ["Si", 0.7462, 0.2491, 0.0844], ["Si", 0.5041, 0.4976, 0.0892], ["Si", 0.7443, 0.7511, 0.0901], ["Si", 0.1201, 0.3729, 0.0456], ["Si", 0.3718, 0.1248, 0.0461], ["Si", 0.1287, 0.8816, 0.0417], ["Si", 0.3606, 0.614, 0.0509], ["Si", 0.6191, 0.3773, 0.0384], ["Si", 0.8704, 0.1242, 0.0358], ["Si", 0.6136, 0.8692, 0.0442], ["Si", 0.871, 0.6149, 0.0515], ["Si", 0.9868, 0.2787, 0.9955], ["Si", 0.281, 0.9834, 0.9963], ["Si", 0.9735, 0.7606, 0.011], ["Si", 0.2626, 0.4756, 0.001], ["Si", 0.463, 0.2668, 0.9973], ["Si", 0.7529, 0.9674, 0.9959], ["Si", 0.4594, 0.7521, 0.0065], ["Si", 0.7777, 0.4864, 0.9986], ["O", 0.808, 0.1704, 0.7867], ["O", 0.571, 0.0193, 0.5814], ["O", 0.9668, 0.0532, 0.9032], ["O", 0.4947, 0.6468, 0.9703], ["Ti", 0.4528, 0.9946, 0.6223], ["Hf", 0.115, 0.9856, 0.8746], ["Hf", 0.806, 0.0071, 0.8837], ["Ti", 0.6801, 0.6449, 0.5337], ["O", 0.2345, 0.3878, 0.8878], ["N", 0.6308, 0.1205, 0.4715], ["N", 0.9403, 0.4789, 0.5925], ["Ti", 0.9581, 0.0911, 0.7766], ["Ti", 0.6288, 0.7464, 0.6233], ["O", 0.2933, 0.2287, 0.7167], ["O", 0.4438, 0.4659, 0.5815], ["O", 0.1158, 0.6223, 0.4595], ["Ti", 0.6034, 0.3603, 0.5762], ["Ti", 0.9621, 0.157, 0.6787], ["N", 0.4881, 0.2573, 0.5457], ["N", 0.018, 0.9614, 0.8137], ["O", 0.1597, 0.8386, 0.9122], ["N", 0.9365, 0.0249, 0.7205], ["N", 0.5978, 0.4552, 0.8121], ["N", 0.0173, 0.3253, 0.7001], ["O", 0.5059, 0.4353, 0.9008], ["Ti", 0.6508, 0.192, 0.6752], ["O", 0.8792, 0.3806, 0.9848], ["N", 0.3493, 0.3607, 0.9723], ["N", 0.0434, 0.1135, 0.6277], ["O", 0.3811, 0.6422, 0.8856], ["Hf", 0.7912, 0.7581, 0.9319], ["O", 0.3044, 0.2638, 0.4852], ["O", 0.2014, 0.002, 0.7488], ["N", 0.7911, 0.7953, 0.7524], ["O", 0.8479, 0.8179, 0.8746], ["O", 0.1893, 0.4298, 0.7568], ["O", 0.3213, 0.0149, 0.5823], ["N", 0.1452, 0.1057, 0.4668], ["N", 0.2071, 0.1493, 0.8635], ["Ti", 0.9647, 0.4593, 0.6535], ["N", 0.8108, 0.1656, 0.65], ["O", 0.5618, 0.5994, 0.6484], ["Hf", 0.2635, 0.0964, 0.5237], ["O", 0.1378, 0.6992, 0.8036], ["N", 0.5786, 0.7349, 0.812], ["O", 0.0479, 0.436, 0.8246], ["O", 0.6236, 0.3365, 0.6377], ["Ti", 0.5488, 0.0858, 0.9114], ["N", 0.7181, 0.9461, 0.941], ["O", 0.7467, 0.8303, 0.6595], ["N", 0.6432, 0.3057, 0.7217], ["O", 0.2329, 0.247, 0.5629], ["O", 0.4264, 0.0269, 0.4972], ["Ti", 0.7481, 0.7814, 0.8136], ["O", 0.8551, 0.849, 0.9961], ["O", 0.4982, 0.1059, 0.6684], ["O", 0.3651, 0.6118, 0.7706], ["Ti", 0.9798, 0.8944, 0.5366], ["O", 0.8732, 0.984, 0.5676], ["N", 0.8053, 0.5007, 0.6807], ["N", 0.2509, 0.071, 0.9519], ["O", 0.1042, 0.8512, 0.6317], ["O", 0.0373, 0.6186, 0.8815], ["Ti", 0.8839, 0.1431, 0.5899], ["O", 0.6018, 0.2266, 0.8136], ["O", 0.4988, 0.8433, 0.6403], ["O", 0.2718, 0.7388, 0.5029], ["Ti", 0.5881, 0.5779, 0.9269], ["Ti", 0.3547, 0.3786, 0.5298], ["Hf", 0.2281, 0.3794, 0.692], ["O", 0.7207, 0.2216, 0.5637], ["Hf", 0.6339, 0.0659, 0.7832], ["O", 0.1601, 0.7686, 0.7242], ["O", 0.7908, 0.7561, 0.5017], ["O", 0.1197, 0.9803, 0.5499], ["Ti", 0.1511, 0.7156, 0.6634], ["Ti", 0.1227, 0.6852, 0.9254], ["N", 0.9677, 0.2624, 0.5563], ["Ti", 0.0092, 0.3851, 0.7573], ["Ti", 0.5909, 0.129, 0.5352], ["N", 0.0059, 0.6317, 0.6546], ["O", 0.1411, 0.3953, 0.6333], ["O", 0.4443, 0.1838, 0.8777], ["O", 0.2681, 0.6597, 0.6099], ["O", 0.7813, 0.6984, 0.5884], ["O", 0.0105, 0.5696, 0.7505], ["O", 0.3662, 0.3448, 0.8144], ["N", 0.2042, 0.4841, 0.543], ["Ti", 0.1464, 0.8808, 0.7823], ["Ti", 0.0105, 0.5984, 0.824], ["O", 0.842, 0.4248, 0.7691], ["O", 0.6873, 0.1455, 0.8889], ["Ti", 0.9382, 0.6482, 0.5955], ["Hf", 0.1923, 0.312, 0.8274], ["Ti", 0.5032, 0.3392, 0.8455], ["O", 0.6349, 0.5739, 0.7345], ["N", 0.6215, 0.6253, 0.4719], ["Ti", 0.8547, 0.381, 0.5302], ["O", 0.9831, 0.705, 0.9603], ["Hf", 0.8283, 0.6063, 0.7396], ["Ti", 0.4895, 0.7712, 0.8665], ["O", 0.2544, 0.9139, 0.8294], ["O", 0.3975, 0.4229, 0.6668], ["Ti", 0.2056, 0.6508, 0.5498], ["N", 0.2237, 0.5691, 0.9574], ["O", 0.5627, 0.7162, 0.5676], ["N", 0.6264, 0.7222, 0.8986], ["N", 0.4459, 0.0455, 0.7818], ["Ti", 0.3762, 0.0424, 0.8387], ["O", 0.6741, 0.0334, 0.7201], ["O", 0.3744, 0.8648, 0.9866], ["O", 0.0617, 0.2294, 0.7844], ["O", 0.7218, 0.9546, 0.8241], ["Ti", 0.1687, 0.9983, 0.6173], ["Ti", 0.1069, 0.3591, 0.5747], ["Ti", 0.3346, 0.4946, 0.9156], ["N", 0.4762, 0.9459, 0.8769], ["Ti", 0.7948, 0.9155, 0.7075], ["Ti", 0.4015, 0.5486, 0.6298], ["O", 0.5298, 0.1685, 0.9641], ["Ti", 0.6972, 0.3378, 0.7789], ["O", 0.4378, 0.4695, 0.4902], ["O", 0.0429, 0.724, 0.5533], ["O", 0.8447, 0.6341, 0.8126], ["Ti", 0.2235, 0.2158, 0.9264], ["Ti", 0.6456, 0.4604, 0.6831], ["N", 0.7031, 0.4736, 0.548], ["O", 0.962, 0.9368, 0.481], ["Hf", 0.3523, 0.0667, 0.7198], ["O", 0.9504, 0.4848, 0.4963], ["O", 0.2391, 0.5761, 0.6909], ["O", 0.074, 0.2573, 0.953], ["O", 0.292, 0.9912, 0.6621], ["N", 0.7415, 0.5755, 0.9545], ["Ti", 0.2071, 0.6148, 0.7515], ["O", 0.8029, 0.2968, 0.4826], ["Ti", 0.5308, 0.591, 0.7824]]}, "structure_after_r2scan": {"lattice_angstrom": [[10.88, 0.0, 0.0], [0.0, 10.88, 0.0], [0.0, 0.0, 30.497]], "sites_fractional": [["Si", 0.0369, 0.0203, 0.4426], ["Si", 0.2298, 0.2241, 0.4406], ["Si", 0.0097, 0.5245, 0.4461], ["Si", 0.231, 0.7207, 0.4476], ["Si", 0.5094, 0.0371, 0.4508], ["Si", 0.732, 0.2193, 0.4443], ["Si", 0.5202, 0.5231, 0.4476], ["Si", 0.7264, 0.7286, 0.4511], ["Si", 0.1174, 0.3758, 0.4036], ["Si", 0.3783, 0.1284, 0.3979], ["Si", 0.1347, 0.8711, 0.4012], ["Si", 0.378, 0.6242, 0.4021], ["Si", 0.625, 0.3728, 0.4039], ["Si", 0.8798, 0.1197, 0.4009], ["Si", 0.6171, 0.8784, 0.4091], ["Si", 0.868, 0.6303, 0.4024], ["Si", 0.9978, 0.2509, 0.3566], ["Si", 0.254, 0.998, 0.3557], ["Si", 0.9997, 0.7508, 0.3574], ["Si", 0.2494, 0.4977, 0.358], ["Si", 0.5028, 0.2551, 0.3557], ["Si", 0.7472, 0.9944, 0.3589], ["Si", 0.5006, 0.7543, 0.3585], ["Si", 0.7493, 0.4984, 0.3577], ["Si", 0.125, 0.125, 0.3121], ["Si", 0.375, 0.375, 0.3121], ["Si", 0.125, 0.625, 0.3121], ["Si", 0.375, 0.875, 0.3121], ["Si", 0.625, 0.125, 0.3121], ["Si", 0.875, 0.375, 0.3121], ["Si", 0.625, 0.625, 0.3121], ["Si", 0.875, 0.875, 0.3121], ["Si", 0.0, 0.0, 0.2676], ["Si", 0.25, 0.25, 0.2676], ["Si", 0.0, 0.5, 0.2676], ["Si", 0.25, 0.75, 0.2676], ["Si", 0.5, 0.0, 0.2676], ["Si", 0.75, 0.25, 0.2676], ["Si", 0.5, 0.5, 0.2676], ["Si", 0.75, 0.75, 0.2676], ["Si", 0.125, 0.375, 0.223], ["Si", 0.375, 0.125, 0.223], ["Si", 0.125, 0.875, 0.223], ["Si", 0.375, 0.625, 0.223], ["Si", 0.625, 0.375, 0.223], ["Si", 0.875, 0.125, 0.223], ["Si", 0.625, 0.875, 0.223], ["Si", 0.875, 0.625, 0.223], ["Si", 0.0, 0.25, 0.1784], ["Si", 0.25, 0.0, 0.1784], ["Si", 0.0, 0.75, 0.1784], ["Si", 0.25, 0.5, 0.1784], ["Si", 0.5, 0.25, 0.1784], ["Si", 0.75, 0.0, 0.1784], ["Si", 0.5, 0.75, 0.1784], ["Si", 0.75, 0.5, 0.1784], ["Si", 0.125, 0.125, 0.1338], ["Si", 0.375, 0.375, 0.1338], ["Si", 0.125, 0.625, 0.1338], ["Si", 0.375, 0.875, 0.1338], ["Si", 0.625, 0.125, 0.1338], ["Si", 0.875, 0.375, 0.1338], ["Si", 0.625, 0.625, 0.1338], ["Si", 0.875, 0.875, 0.1338], ["Si", 0.9969, 0.007, 0.0857], ["Si", 0.2493, 0.2477, 0.0889], ["Si", 0.0038, 0.4986, 0.092], ["Si", 0.2434, 0.7519, 0.0895], ["Si", 0.5004, 0.0002, 0.0888], ["Si", 0.7472, 0.2523, 0.0842], ["Si", 0.505, 0.4986, 0.0888], ["Si", 0.7433, 0.7529, 0.0899], ["Si", 0.1229, 0.3762, 0.0459], ["Si", 0.379, 0.1272, 0.0442], ["Si", 0.1315, 0.8852, 0.0417], ["Si", 0.3656, 0.6161, 0.0493], ["Si", 0.6242, 0.384, 0.037], ["Si", 0.8727, 0.131, 0.0351], ["Si", 0.6155, 0.87, 0.0421], ["Si", 0.8743, 0.6216, 0.0516], ["Si", 0.9879, 0.2885, 0.9953], ["Si", 0.2831, 0.9868, 0.996], ["Si", 0.9725, 0.7707, 0.0112], ["Si", 0.2682, 0.4739, 0.001], ["Si", 0.4754, 0.2669, 0.9951], ["Si", 0.754, 0.9766, 0.9954], ["Si", 0.4609, 0.7544, 0.0032], ["Si", 0.7846, 0.4982, 0.9978], ["O", 0.8605, 0.1382, 0.8014], ["O", 0.5735, 0.0143, 0.5837], ["O", 0.9885, 0.0375, 0.908], ["O", 0.4909, 0.6513, 0.9642], ["Ti", 0.4568, 0.9963, 0.6246], ["Hf", 0.1566, 0.9945, 0.8921], ["Hf", 0.8573, 0.0207, 0.8649], ["Ti", 0.6818, 0.6445, 0.5328], ["O", 0.2534, 0.4057, 0.8883], ["N", 0.6311, 0.1225, 0.4709], ["N", 0.986, 0.5415, 0.6007], ["Ti", 0.0052, 0.0919, 0.7773], ["Ti", 0.648, 0.7735, 0.6231], ["O", 0.3132, 0.2519, 0.7084], ["O", 0.4589, 0.4682, 0.5778], ["O", 0.1169, 0.6254, 0.4573], ["Ti", 0.6089, 0.358, 0.5751], ["Ti", 0.9688, 0.1765, 0.6795], ["N", 0.49, 0.2553, 0.5454], ["N", 0.0327, 0.9646, 0.8207], ["O", 0.1818, 0.8258, 0.9165], ["N", 0.9542, 0.0402, 0.7199], ["N", 0.5686, 0.4941, 0.8097], ["N", 0.0175, 0.3436, 0.7005], ["O", 0.5185, 0.4464, 0.9], ["Ti", 0.6531, 0.2, 0.6777], ["O", 0.8831, 0.3912, 0.9817], ["N", 0.3537, 0.3572, 0.9718], ["N", 0.0498, 0.1231, 0.6292], ["O", 0.3839, 0.6542, 0.882], ["Hf", 0.7969, 0.7821, 0.9288], ["O", 0.3082, 0.2654, 0.4849], ["O", 0.2049, 0.029, 0.7595], ["N", 0.7962, 0.8091, 0.7488], ["O", 0.8509, 0.8321, 0.869], ["O", 0.2084, 0.4509, 0.7528], ["O", 0.3231, 0.0308, 0.5871], ["N", 0.1498, 0.1078, 0.467], ["N", 0.2279, 0.1668, 0.8694], ["Ti", 0.9909, 0.5, 0.6596], ["N", 0.8145, 0.1756, 0.6511], ["O", 0.6069, 0.625, 0.6478], ["Hf", 0.2697, 0.1051, 0.5247], ["O", 0.1503, 0.7034, 0.8093], ["N", 0.5747, 0.7597, 0.8085], ["O", 0.063, 0.4491, 0.8247], ["O", 0.6241, 0.3405, 0.6367], ["Ti", 0.5968, 0.0802, 0.9118], ["N", 0.7147, 0.9593, 0.9402], ["O", 0.751, 0.8692, 0.6582], ["N", 0.6418, 0.3208, 0.7205], ["O", 0.2337, 0.2587, 0.5627], ["O", 0.4321, 0.028, 0.4989], ["Ti", 0.7477, 0.7932, 0.8108], ["O", 0.8586, 0.8612, 0.9936], ["O", 0.5048, 0.1025, 0.6719], ["O", 0.3689, 0.6435, 0.7591], ["Ti", 0.9885, 0.9127, 0.5371], ["O", 0.8781, 0.9997, 0.5683], ["N", 0.8206, 0.4971, 0.6775], ["N", 0.2456, 0.0704, 0.9499], ["O", 0.0954, 0.8492, 0.6291], ["O", 0.0235, 0.6269, 0.8831], ["Ti", 0.8821, 0.1576, 0.5918], ["O", 0.6484, 0.2799, 0.8122], ["O", 0.4923, 0.8388, 0.6388], ["O", 0.2707, 0.7459, 0.4995], ["Ti", 0.6047, 0.5882, 0.9252], ["Ti", 0.3565, 0.3844, 0.529], ["Hf", 0.2665, 0.4177, 0.688], ["O", 0.7203, 0.2176, 0.563], ["Hf", 0.6538, 0.1061, 0.7876], ["O", 0.1523, 0.7996, 0.736], ["O", 0.7822, 0.7592, 0.5008], ["O", 0.1268, 0.9973, 0.5514], ["Ti", 0.119, 0.7562, 0.6796], ["Ti", 0.1209, 0.6801, 0.9278], ["N", 0.962, 0.2956, 0.5651], ["Ti", 0.0249, 0.3945, 0.7572], ["Ti", 0.5891, 0.125, 0.5348], ["N", 0.9658, 0.6806, 0.673], ["O", 0.1577, 0.4058, 0.6359], ["O", 0.4889, 0.1926, 0.8709], ["O", 0.2996, 0.6744, 0.5946], ["O", 0.7877, 0.72, 0.587], ["O", 0.0214, 0.5802, 0.7535], ["O", 0.3764, 0.3367, 0.8126], ["N", 0.2089, 0.4889, 0.5406], ["Ti", 0.1675, 0.8922, 0.795], ["Ti", 0.0111, 0.6066, 0.8256], ["O", 0.8517, 0.4319, 0.7672], ["O", 0.7234, 0.1381, 0.8798], ["Ti", 0.9477, 0.7023, 0.605], ["Hf", 0.2068, 0.3215, 0.8316], ["Ti", 0.5133, 0.3548, 0.8451], ["O", 0.6581, 0.5696, 0.7354], ["N", 0.622, 0.6222, 0.4716], ["Ti", 0.8569, 0.3853, 0.526], ["O", 0.9835, 0.7136, 0.9606], ["Hf", 0.8492, 0.6269, 0.7335], ["Ti", 0.4967, 0.7845, 0.8655], ["O", 0.2776, 0.9268, 0.8392], ["O", 0.412, 0.5016, 0.6634], ["Ti", 0.2007, 0.6596, 0.5455], ["N", 0.2283, 0.5696, 0.9575], ["O", 0.5587, 0.6995, 0.5711], ["N", 0.637, 0.7299, 0.8945], ["N", 0.4664, 0.0748, 0.7827], ["Ti", 0.4018, 0.0658, 0.8415], ["O", 0.694, 0.065, 0.7253], ["O", 0.3766, 0.8694, 0.9842], ["O", 0.0867, 0.2455, 0.784], ["O", 0.7189, 0.9599, 0.818], ["Ti", 0.1709, 0.0055, 0.6205], ["Ti", 0.1181, 0.3757, 0.5774], ["Ti", 0.3508, 0.517, 0.916], ["N", 0.4979, 0.9584, 0.8773], ["Ti", 0.8059, 0.9406, 0.7095], ["Ti", 0.443, 0.6002, 0.6127], ["O", 0.5447, 0.1787, 0.9586], ["Ti", 0.6861, 0.405, 0.7723], ["O", 0.4362, 0.4701, 0.4879], ["O", 0.0423, 0.7484, 0.5529], ["O", 0.8487, 0.6469, 0.8078], ["Ti", 0.2338, 0.2354, 0.9314], ["Ti", 0.6596, 0.4732, 0.6776], ["N", 0.7148, 0.4749, 0.5481], ["O", 0.9644, 0.9416, 0.4809], ["Hf", 0.3524, 0.0872, 0.7234], ["O", 0.9539, 0.4893, 0.4944], ["O", 0.1957, 0.6069, 0.6891], ["O", 0.0797, 0.2707, 0.9525], ["O", 0.2832, 0.9957, 0.6683], ["N", 0.7506, 0.5956, 0.9548], ["Ti", 0.2051, 0.6281, 0.7553], ["O", 0.8136, 0.2877, 0.4817], ["Ti", 0.5314, 0.6242, 0.775]]}, "definitions": "The barrier for holes is the channel's valence edge less the insulator's, and that for electrons is the insulator's conduction edge less the channel's. By our own rule, the glass's valence edge passes over one filled level for every 20 anions, which in oxides usually puts it 0.2 to 0.7 eV under the highest, and with nitrogen can put it further. Its conduction edge passes over up to as many empty levels that are spread over fewer than ten atoms.", "notes_on_the_results": {"why_null": "Most of this design's stacks have no gap, so charge can cross their interfaces and pin the line-up. The mean barriers are left null, as are those of each stack with no gap."}, "run_times": ["r²SCAN and HSE06 on the channel's crystal in our DFT code (8 atoms): 26 s on 16 vCPUs (Intel Xeon).", "melt, quench and vibrations of the glass with PET-MAD, 6 runs (107 atoms): 1,884 to 1,922 s each on 4 vCPUs (AMD EPYC).", "r²SCAN relaxation of the glass in our DFT code, with no result: 953 s on 16 vCPUs (Intel Xeon).", "r²SCAN relaxation of the glass in our DFT code, 5 runs (107 atoms): 453 to 634 s each on 16 vCPUs (Intel Xeon).", "levels of the glass in our DFT code, once with HSE06 and twice with dielectric-dependent PBE0, 5 runs (107 atoms): 403 to 906 s each on 16 vCPUs (AMD EPYC, Intel Xeon).", "melt and quench of the insulator on the channel with PET-MAD, 10 runs (225 atoms): 526 to 1,577 s each on 16 vCPUs (AMD EPYC, Intel Xeon).", "r²SCAN relaxation of the stack in our DFT code, 10 runs (225 atoms): 147 to 500 s each on 16 vCPUs (Intel Xeon)."]}